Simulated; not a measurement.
{"formula": "Ca2Sb2S5", "space_group": "P2_1/c", "property": "orbital make-up of the electronic states", "method": {"name": "r²SCAN+rVV10, with Löwdin's projections of the states", "program": "our DFT code", "known_error": "In our tests on 61 crystals, our DFT code and VASP agreed within 0.05 eV on a centre and 1 point on a share nine times in ten, but another choice of orbitals often changes a share by 10 to 60% of itself, and typically moves a centre by 0.1 eV, or by 0.3 for an early metal's d and 0.7 for a metal's p."}, "notes": ["Our DFT code projects the states on free atoms' orbitals, made orthogonal by Löwdin's method, and our own script averages over energy, so counts and shares are approximate.", "A shell's centre is the mean energy of the middle 80% of its filled states, over all its element's atoms, and its marks are the means around their 10% and 90% points. Its count includes its share of the bonds, so a formally empty shell has one too.", "Energies are from the valence-band top, and states are counted down to −17 eV. A shell may have gaps between its marks, so its centre is a mean and needn't be a level. Weight in a distant band can pull a mark far out, and the centre too.", "The shares of the highest filled and the lowest empty state are means over any states that are degenerate with them. Those within 0.3 eV can differ, since a flatter band nearby can outweigh that state.", "The rest of the states lies in shells that aren't named, such as most elements' outer s, or in no orbital, as between the atoms. Most metals' empty p shells aren't projected on, so their neighbours' counts and shares take in part of that weight.", "The empty d shell of Ca is projected on for the shares, and not for the counts.", "The d shell of Ca is wide enough to take in part of the neighbours' states, so its weight in the filled states can be too high.", "These states are calculated without spin–orbit coupling, which would split Sb 5p.", "The remaining notes are on the crystal's structure and ground state.", "The gap in r²SCAN+rVV10 is typically 20 to 30% too narrow, by our tests."], "structure": {"cell": {"a": 15.04, "b": 5.689, "c": 11.33, "beta": 111.17}, "sites": [["Ca", "4e", 0.1059, 0.2211, 0.3068], ["Ca", "4e", 0.3342, 0.231, 0.1672], ["Sb", "4e", 0.124, 0.7421, 0.5721], ["Sb", "4e", 0.3846, 0.6596, 0.9467], ["S", "4e", 0.0976, 0.7225, 0.2754], ["S", "4e", 0.1209, 0.191, 0.0633], ["S", "4e", 0.2983, 0.7309, 0.1581], ["S", "4e", 0.3044, 0.2206, 0.4033], ["S", "4e", 0.4998, 0.0111, 0.6534]], "relaxed_in": "r²SCAN+rVV10", "starting_structure": "a measured one from the Crystallography Open Database"}, "values": {"filled_shells": {"Sb 5s": {"electrons_per_atom": 1.8, "centre_eV": -8.35, "lower_mark_eV": -13.7, "upper_mark_eV": -1.5}, "Sb 5p": {"electrons_per_atom": 2.5, "centre_eV": null, "lower_mark_eV": null, "upper_mark_eV": -1.3}, "S 3p": {"electrons_per_atom": 4.9, "centre_eV": -2.4, "lower_mark_eV": -4.9, "upper_mark_eV": -1.0}}, "shares_within_0.3_eV_of_the_valence_band_top_percent": {"S 3p": 62, "Sb 5p": 17, "Sb 5s": 15, "Ca 3d": 3, "the rest": 3}, "shares_within_0.3_eV_of_the_conduction_band_bottom_percent": {"Sb 5p": 54, "S 3p": 20, "Ca 3d": 7, "Sb 5s": 5, "the rest": 14}, "shares_of_the_highest_filled_state_percent": {"S 3p": 49, "Sb 5p": 27, "Sb 5s": 18, "Ca 3d": 3, "the rest": 3}, "shares_of_the_lowest_empty_state_percent": {"Sb 5p": 53, "S 3p": 20, "Ca 3d": 6, "Sb 5s": 6, "the rest": 15}}, "ground_state": {"method": "r²SCAN+rVV10", "program": "our DFT code", "energy_above_hull_meV_per_atom": 1, "magnetic_order": "none"}, "notes_on_the_results": {"notes": ["Part of Sb 5p lies far down, among the s bands, which pull its lower mark down to −12.2 eV, and can pull its centre too, which comes out at −4.34 eV, so neither is given as a value."]}, "run_times": {"this_property": ["Our DFT code, r²SCAN+rVV10 single point with density of states, 2 runs (36 atoms, 45 k-points, 240-point k-mesh for the density of states): 2.1 to 2.5 min each on 16 vCPUs (AMD EPYC).", "Of these, the runs added for the analysis of the shells (methods run: r²SCAN+rVV10) used 39 vCPU-minutes.", "Of these, the runs added for the analysis of the band edges (methods run: r²SCAN+rVV10) used 33 vCPU-minutes.", "A calculation may also rest on runs that weren't added for it."]}}